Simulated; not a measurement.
{"formula": "Mg2Pd8Al", "space_group": "C2/m", "property": "optical response and colour of a metal", "method": {"name": "r²SCAN", "program": "dft", "known_error": "In our tests on 21 metals, its reflectance near 633 nm missed the measured one by 4 percentage points in the median, but by 19 to 28 in copper, TiN and AuAl₂, and in an earlier test by 38 in VN."}, "notes": ["The spectrum is that of independent particles, without local fields or spin–orbit coupling. The free electrons' damping isn't calculated, but taken as 0.1 eV. The transitions between bands are smeared by 0.1 eV, and their lifetimes, which would smooth peaks and dips, are left out.", "A reflectance is a flat surface's at normal incidence, and the colour is that of its mirror reflection in daylight. They and ε are means over polarisations. The film is free-standing and has that mean ε, and the sunlight is AM1.5G. The sphere is far smaller than the wavelength, and a value for a range is a mean over photon energy.", "The lowest plasmon is taken as the first energy at which ε₁ rises through zero with an ε₂ under 2, or under 5 if that zero is sharp."], "values": {"unscreened_plasma_energy_of_free_electrons_eV": 4.33, "least_unscreened_plasma_energy_over_polarisations_eV": 3.46, "polarisation_of_plasmon_and_onset": "in the direction in which the crystal conducts best", "lowest_plasmon_eV": null, "interband_onset_eV": null, "reflectance_percent": {"450 nm": 55, "550 nm": 59, "633 nm": 62, "650 nm": 62}, "permittivity_at_633_nm": {"ε1": -7.4, "ε2": 19}, "interband_ε2": {"0.5 eV": 64, "0.75 eV": 47, "1 eV": 40, "1.25 eV": 30, "1.5 eV": 25, "2 eV": 18, "3 eV": 10, "5 eV": 5.4}, "plasmonic_quality_−ε1/ε2_at_633_nm": 0.38, "colour_CIELAB": {"L*": 81, "a*": 1, "b*": 4, "C*": 4}, "sunlight_absorbed_by_an_opaque_piece_percent": 37, "daylight_through_a_10_nm_film_percent": 26, "width_of_hyperbolic_range_eV": 0.0, "absorption_of_a_small_sphere_in_water_um2_per_um3": {"400 to 700 nm": 19, "700 to 1350 nm": 4.9}, "mean_interband_ε2_from_800_to_2500_nm": 39}, "structure": {"cell": {"a": 13.949, "b": 4.079, "c": 6.005, "beta": 104.47}, "sites": [["Mg", "4i", 0.2801, 0, 0.3459], ["Pd", "4i", 0.093, 0, 0.4481], ["Pd", "4i", 0.1737, 0, 0.9146], ["Pd", "4i", 0.3548, 0, 0.8079], ["Pd", "4i", 0.4616, 0, 0.2635], ["Al", "2a", 0, 0, 0]], "relaxed_in": "r²SCAN", "starting_structure": "a calculated one from the Alexandria database"}, "ground_state": {"method": "r²SCAN", "program": "dft", "energy_above_hull_meV_per_atom": 37, "magnetic_order": "none"}, "notes_on_the_results": {"notes": ["The free electrons' plasma energy is 4.33 eV (4.9 perpendicular to the ab plane, 4.5 along a and 3.5 along b). The plasmon is given for light polarised in the direction in which the crystal conducts best. That polarisation's ε₁ first rises through zero at 6.97 eV, but with an ε₂ of 2.8 that is too damped to count as a plasmon. With such a loss a zero counts only if its width is under a fifth of its energy, and this one's width is 5.80 eV. That polarisation has no plasmon up to 24 eV.", "For light polarised in the direction in which the crystal conducts best, the ε₂ of the transitions between bands is already over 1 at 0.3 eV, the lowest energy that is looked at, so no onset is given.", "At 633 nm, depending on the polarisation, the reflectance runs from 59 to 63%, a contrast of 4 points.", "The absorption of a small sphere of it in water has no strong, clear peak between 0.5 and 5 eV, but rises to 87 μm² per μm³ by 5 eV. The sphere's plasmon needs ε₁ near −3.5 and a small ε₂.", "From 6.72 eV to 7.11 eV, ε₁ is negative for one polarisation and positive for another. But to count as hyperbolic it has to be larger in size than ε₂ in both, and no such range is 0.05 eV wide. Within that stretch it comes nearest at 7.02 eV, where ε is −0.15 + 2.7i at 38° from a and 0.16 + 2.9i at 24° from c."]}, "run_times": {"this_property": ["r²SCAN single point with independent-particle optics (11 atoms, 392 k-points, 196-point k-mesh for the optics, 176 bands, k·p interpolation between the k-points): 59 s on 16 vCPUs (AMD EPYC)."]}}